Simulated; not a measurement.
{"formula": "Hf2ON2", "space_group": "I4/mmm", "property": "point defect", "of": {"defect": "interstitial N"}, "method": {"name": "r²SCAN supercell at one k-point, searched from several starting structures in PBEsol, corrected for its size, and set against HSE06's band edges", "program": "VASP 6.6.1, with our DFT code for the band edges and the permittivity, and pydefect 0.10.1 for the correction", "known_error": "This sort of defect wasn't checked systematically, but donors' levels deeper than 0.1 eV were 0.4 eV from measured ones on average, and anion vacancies' 0.6 eV; formation energies were 0.5 eV off for Schottky and Frenkel pairs, nearly all in halides, and a like calculation of neutral oxygen vacancies was 0.8 eV off."}, "notes": ["Charges from +3 to −3 were calculated, in a supercell of 60 atoms whose images lie 10.9 Å apart. There, at one mean-value k-point, away from Γ, VASP relaxed 29 defect structures with PBEsol, and then, with r²SCAN, the best at each charge that the defect held. A relaxation stops, often at its first step in the second functional, once it is predicted to gain under 4 meV more in the first or 8 meV in the second, and that gain is counted. One that runs out of steps may have up to 50 meV left. The size correction (after Kumagai and Oba) uses a static permittivity of 6.4 to 15.0 by axis.", "N₂ and O₂ are taken as no richer than at 1000 K and 1 bar, and all else is at 0 K.", "Each charge's spin was chosen in PBEsol, at a k-point that splits degenerate levels, so a higher one may be the true one. Only its likeliest places were calculated, so a lower one may have been missed. Only the nearest neighbours are listed, so longer bonds may be left out. HSE06 often makes so wide a gap too narrow, by a few tenths of an eV or, in the widest, by over 2 eV, so levels may lie further from one edge or both than is given, and one just inside the true gap may be missed. The edges' error also passes into the formation energies of charged states, and of those with a shallow or localised carrier.", "The remaining notes are on the crystal's structure and ground state.", "The gap in r²SCAN is typically 20 to 30% too narrow, by our tests."], "caution": "Some of these results are doubtful; see the notes after them.", "structure": {"cell": {"a": 3.991, "c": 10.852}, "sites": [["Hf", "4e", 0, 0, 0.179], ["O", "2a", 0, 0, 0], ["N", "4d", 0, 0.5, 0.25]], "relaxed_in": "r²SCAN", "starting_structure": "a calculated one from the Open Quantum Materials Database"}, "values": {"host_band_gap_eV": 3.02, "stable_charges": [3, 1, 0, -1], "further_charges_may_be_stable": true, "transition_levels": [{"charges": "+3/+1", "above_valence_band_eV": 0.43, "below_conduction_band_eV": 2.59}, {"charges": "+1/0", "above_valence_band_eV": 0.48, "below_conduction_band_eV": 2.55}, {"charges": "0/-1", "above_valence_band_eV": 1.43, "below_conduction_band_eV": 1.59}], "growth_for_these_energies": {"favours_the_defect": "most", "chemical_potentials_from_elements_at_0_K_eV": {"N": -1.03}, "in_equilibrium_with": ["the phases into which the crystal would decompose, in its place", "N₂ gas at 1000 K and 1 bar"]}, "opposite_growth": {"chemical_potentials_from_elements_at_0_K_eV": {"N": -1.5}, "in_equilibrium_with": ["the phases into which the crystal would decompose, in its place", "solid Hf₃O₃N₂ from our own calculations", "solid Hf₇N₈ from OQMD"], "adds_to_formation_energy_eV": 0.47}, "unpaired_electrons": {"+3": 0, "+1": 0, "0": 1, "-1": 0}, "capture_of_a_carrier": {"charge_before": 0, "captures": "electron", "zero_phonon_line_eV": 1.59, "relaxation_energy_eV": 0.99, "mean_phonon_energy_meV": 71, "huang_rhys_factor": 13.8, "classical_barrier_to_nonradiative_capture_eV": 0.09, "emission_peak_if_radiative_eV": null, "emission_width_at_300_K_eV": null}}, "ground_state": {"method": "r²SCAN", "program": "our DFT code", "energy_above_hull_meV_per_atom": 46, "magnetic_order": "none"}, "notes_on_the_results": {"notes": ["Aligned by the mean electrostatic potential, HSE06's valence-band top lies 0.43 eV below r²SCAN's, and its conduction-band bottom 0.21 eV above r²SCAN's, whose gap is 2.38 eV with the supercell's settings. These values leave out spin–orbit coupling, which hardly changes the ground state's gap. Unless it is said below, a deep level stays put while those edges move, so its depth changes by that edge's shift.", "The level (+3/+1) takes more than one electron at once (negative U), and there the charge +2 lies 0.28 eV higher.", "At a charge of −1, it has 1 N at 1.54 Å. At a charge of 0, with one unpaired electron and 53% of the atoms' spin on one N, it has 1 N at 1.41 Å. At a charge of +1, it has 2 N at 1.56 Å. At a charge of +3, it has 1 N at 1.15 Å, and one N atom has moved 1.2 Å towards it.", "At a charge of −3 it or the atoms near it can rearrange, but the best such structure that was found misses being stable by 0.46 eV where it comes nearest: it has 2 Hf at 2.01 Å, and one N atom has moved 0.7 Å away from it.", "These energies put the crystal 43 meV per atom above its competing phases of other formulas, so it is taken as level with them, which narrows the chemical potentials' range or fixes them. From its element at 0 K, whatever else that would form, it costs 1.03 eV less.", "At a charge of 0 the defect can capture an electron from the conduction-band bottom, which frees 1.59 eV. The atoms then move, by 2.7 amu^½ Å in mass-weighted distance, and give 0.99 eV to phonons, so the emission peaks at 0.60 eV. Of that relaxation, 0.23 eV is the correction for the cell's size, mostly for the ions' polarisation beyond it. The motion and its forces are only those within the cell. By the forces that set off that motion, the phonons' mean energy is 71 meV, and so the Huang–Rhys factor is 14. That makes the band 0.62 eV wide at half its height in the cold, and 0.67 eV at 300 K. The two states' parabolas cross 0.09 eV up, which is the classical barrier to capture without light. Any error in HSE06's gap passes into these energies. Stiff modes rule the phonons' mean energy, so the Huang–Rhys factor is a lower bound. By these energies so much of what the capture frees goes to phonons that it would hardly give light, so its peak and width are only for information. In our tests in GaN, this method's emission peaks were 0.15 to 0.9 eV too low.", "The search stops at a charge of +3, though the defect has more electrons to lose. So a level may be missing, and the formation energy too high where the Fermi level is low.", "The remaining notes are on the crystal's structure and ground state.", "The crystal's relaxation began in space group C2/m with 5 atoms in the primitive cell, and ended within 0.03 Å of the higher symmetry of space group I4/mmm.", "The crystal lies 46 meV per atom above another structure of this formula, one from the Materials Project in space group P1."]}, "run_times": {"this_property": ["Our DFT code, r²SCAN single point, 2 runs (5 atoms): 4 s (128 k-points) and 6 s (512 k-points) on 4 vCPUs (AMD EPYC).", "Our DFT code, HSE06 single point with band energies (5 atoms, 128 k-points, bands at 5 k-points): 42 s on 16 vCPUs (AMD EPYC).", "Our DFT code, r²SCAN single point with band energies (5 atoms, 243 k-points, bands at 4 k-points): 5 s on 4 vCPUs (AMD EPYC).", "Our DFT code, r²SCAN DFPT Γ-point phonons, permittivity and Born charges with their ground state (5 atoms, 192 k-points, 768-point k-mesh for the field's response in a reduced basis, 2,160-point k-mesh for the sum of the electric susceptibility): 2.3 min on 16 vCPUs (AMD EPYC).", "pydefect, finite-size charge corrections, 35 runs: 2 to 4 s each on 4 vCPUs, summing to 80 s.", "Its runs, timed or not, include those on the perfect crystal, and any on an element, but not those behind its hull of competing phases."]}}